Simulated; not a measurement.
{"formula": "Mg2HgZnSe4", "space_group": "I-42m", "property": "point defect", "of": {"defect": "Fe on Mg's site"}, "method": {"name": "r²SCAN+rVV10 supercell at one k-point, searched from several starting structures in PBEsol, corrected for its size, and set against HSE06's band edges", "program": "VASP 6.6.1, with our DFT code for the band edges and the permittivity, and pydefect 0.10.1 for the correction", "known_error": "Twenty-nine levels of Ti to Cu, nearly all in tetrahedral semiconductors, were 0.2 eV from measured ones on average, but both in gaps of over 3.5 eV were 0.8 too high; formation energies were 0.5 eV off for Schottky and Frenkel pairs, nearly all in halides, and a like calculation of neutral oxygen vacancies was 0.8 eV off."}, "notes": ["Charges from +2 to −2 were calculated, in a supercell of 48 atoms whose images lie 11.1 Å apart. There, at one mean-value k-point, away from Γ, VASP relaxed 24 defect structures with PBEsol, and then, with r²SCAN+rVV10, the best at each charge that the defect held. A relaxation stops, often at its first step in the second functional, once it is predicted to gain under 4 meV more in the first or 8 meV in the second, and that gain is counted. One that runs out of steps may have up to 50 meV left. The size correction (after Kumagai and Oba) uses a static permittivity of 9.8 to 10.1 by axis.", "Where Fe has a partly filled d or f shell, its levels are less sure, since r²SCAN misplaces such a shell.", "An electron that might trap itself beside it wasn't sought. Only the nearest neighbours are listed, so longer bonds may be left out.", "The remaining notes are on the crystal's structure and ground state.", "The gap in r²SCAN+rVV10 is typically 20 to 30% too narrow, by our tests.", "With spin–orbit coupling a gap in r²SCAN+rVV10 is usually too narrow, so it needn't be nearer the real one than the gap without."], "caution": "Some of these results are doubtful; see the notes after them.", "structure": {"cell": {"a": 5.936, "c": 11.681}, "sites": [["Mg", "4d", 0, 0.5, 0.25], ["Hg", "2a", 0, 0, 0], ["Zn", "2b", 0, 0, 0.5], ["Se", "8i", 0.2338, 0.2338, 0.3747]], "relaxed_in": "r²SCAN+rVV10", "starting_structure": "a calculated one from the Alexandria database"}, "values": {"host_band_gap_eV": 2.13, "stable_charges": [1, 0], "transition_levels": [{"charges": "+1/0", "above_valence_band_eV": 1.06, "below_conduction_band_eV": 1.07}], "formation_energy_with_fermi_level_at_valence_band_top_eV": {"+1": -0.78, "0": 0.28, "-1": 2.76}, "formation_energy_with_fermi_level_in_mid_gap_eV": 0.28, "growth_for_these_energies": {"favours_the_defect": "most", "chemical_potentials_from_elements_at_0_K_eV": {"Fe": -0.26, "Mg": -2.44}, "in_equilibrium_with": ["the phases into which the crystal would decompose, in its place", "elemental Hg", "solid HgSe from the Materials Project", "solid MgSe from the Materials Project", "solid Fe₄Se₅ from our own calculations"]}, "unpaired_electrons": {"+1": 5, "0": 4}, "capture_of_a_carrier": {"charge_before": 1, "captures": "electron", "zero_phonon_line_eV": 1.07, "relaxation_energy_eV": 0.26, "mean_phonon_energy_meV": 24, "huang_rhys_factor": 10.9, "classical_barrier_to_nonradiative_capture_eV": 0.62, "emission_peak_if_radiative_eV": 0.81, "emission_width_at_300_K_eV": 0.28}}, "ground_state": {"method": "r²SCAN+rVV10", "program": "our DFT code", "energy_above_hull_meV_per_atom": 29, "magnetic_order": "none"}, "notes_on_the_results": {"notes": ["Aligned by the mean electrostatic potential, HSE06's valence-band top lies 0.31 eV below r²SCAN+rVV10's, and its conduction-band bottom 0.21 eV above r²SCAN+rVV10's, whose gap is 1.61 eV with the supercell's settings. These values leave out spin–orbit coupling, which narrows the ground state's gap by 0.11 eV. Unless it is said below, a deep level stays put while those edges move, so its depth changes by that edge's shift.", "No negative state was found to be stable in the gap (though the crossing (0/−1) lies only 0.34 eV inside the conduction band).", "At a charge of 0, with four unpaired electrons and 94% of the atoms' spin on one Fe, it has 4 Se at 2.47 Å, where Mg had 4 Se at 2.56 Å. At a charge of +1, with five unpaired electrons and 84% of the atoms' spin on one Fe, it has 4 Se at 2.42 Å, where Mg had 4 Se at 2.56 Å.", "These energies put the crystal 29 meV per atom above its competing phases of other formulas, which is within the functional's error, so it is taken as level with them, which narrows the chemical potentials' range or fixes them.", "At a charge of +1 the defect can capture an electron from the conduction-band bottom, which frees 1.07 eV. The atoms then move, by 3.2 amu^½ Å in mass-weighted distance, and give 0.26 eV to phonons, so the emission peaks at 0.81 eV. Of that relaxation, 0.12 eV is the correction for the cell's size, mostly for the ions' polarisation beyond it. The motion and its forces are only those within the cell. By the forces that set off that motion, the phonons' mean energy is 24 meV, and so the Huang–Rhys factor is 11. That makes the band 0.19 eV wide at half its height in the cold, and 0.28 eV at 300 K. The two states' parabolas cross 0.62 eV up, which is the classical barrier to capture without light. Any error in HSE06's gap passes into these energies. Stiff modes rule the phonons' mean energy, so the Huang–Rhys factor is a lower bound. This isn't the light of a transition within Fe's own d or f shells, which wasn't calculated. In our tests in GaN, this method's emission peaks were 0.15 to 0.9 eV too low.", "With the Fermi level at the valence-band top, the formation energy is 6.15 eV at a charge of −2. By these runs that charge is never stable, and in a larger cell the defect may not keep it.", "With the Fermi level less than 0.78 eV above the valence-band top its energy is below zero, so it would form until it had pushed the Fermi level back."]}, "run_times": {"this_property": ["Our DFT code, r²SCAN single point, 2 runs (8 atoms): 8 s (75 k-points) and 9 s (200 k-points) on 4 vCPUs (Intel Xeon 6975P-C).", "Our DFT code, r²SCAN single point with band energies, 3 runs (8 atoms): from 9 s (75 k-points, bands at 3 k-points) to 15 s (75 k-points, bands at 49 k-points) on 4 vCPUs, summing to 33 s.", "Our DFT code, HSE06 single point (8 atoms, 75 k-points): 30 s on 16 vCPUs (AMD EPYC).", "Our DFT code, r²SCAN DFPT Γ-point phonons, permittivity and Born charges with their ground state (8 atoms, 75 k-points, 7×7×7 k-mesh for the density and further k-points of its own for the field's response): 88 s on 4 vCPUs (AMD EPYC 9R45).", "pydefect, finite-size charge corrections, 24 runs: 2 to 3 s each on 4 vCPUs, summing to 63 s.", "Its runs, timed or not, include those on the perfect crystal, and any on an element, but not those behind its hull of competing phases."]}}